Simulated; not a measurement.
{"formula": "CaZnOS", "space_group": "P6_3mc", "property": "point defect", "of": {"defect": "V on Zn's site"}, "method": {"name": "HSE06 supercell at one k-point, with the atoms held where r²SCAN left them after a search in PBEsol, and corrected for its size", "program": "VASP 6.6.1, with our DFT code for the band gap and the permittivities, and pydefect 0.10.1 for the correction", "known_error": "Twelve levels of V to Ni in five semiconductors, none an oxide or halide, lay 0.2 eV too near the valence band on average and up to 0.75."}, "notes": ["Where V has a partly filled d or f shell, its levels are less sure, since its structures and spins come from semilocal functionals, and a hybrid too can misplace such a shell.", "Only the nearest neighbours are listed, so longer bonds may be left out.", "The remaining notes are on the crystal's structure and ground state.", "The gap in r²SCAN is typically 20 to 30% too narrow, by our tests."], "caution": "Some of these results are doubtful; see the notes after them.", "structure": {"cell": {"a": 3.75, "c": 11.333}, "sites": [["Ca", "2b", "1/3", "2/3", 0], ["Zn", "2a", 0, 0, 0.229], ["O", "2a", 0, 0, 0.0616], ["S", "2b", "1/3", "2/3", 0.3107]], "relaxed_in": "r²SCAN", "starting_structure": "a calculated one from the Materials Project"}, "values": {"host_band_gap_eV": 4.04, "stable_charges": [2, 1, 0], "transition_levels": [{"charges": "+2/+1", "above_valence_band_eV": 0.48, "below_conduction_band_eV": 3.56}, {"charges": "+1/0", "above_valence_band_eV": 2.58, "below_conduction_band_eV": 1.46}]}, "ground_state": {"method": "r²SCAN", "program": "our DFT code", "energy_above_hull_meV_per_atom": 5, "magnetic_order": "none"}, "notes_on_the_results": {"notes": ["Charges from +3 to −3 were calculated, in a supercell of 56 atoms whose images lie 9.9 Å apart. There, at one mean-value k-point, away from Γ, VASP relaxed 39 defect structures with PBEsol, and then, with r²SCAN, the best at each charge that the defect held. A relaxation stops, often at its first step in the second functional, once it is predicted to gain under 4 meV more in the first or 8 meV in the second, and that gain is counted. One that runs out of steps may have up to 50 meV left. The size correction (after Kumagai and Oba) uses a static permittivity of 10.3.", "VASP then ran HSE06 on six of the defect's structures and on the perfect cell, with the atoms held. Those are the states that were stable in r²SCAN or might become so, with any other spin that lay lowest in PBEsol but that neither of the two could hold, and the hybrid hasn't tested any other charge. The valence-band top is the perfect cell's highest level, moved by r²SCAN's step from its k-point to the true top, and the gap of 4.0 eV is HSE06's by our DFT code.", "As the Fermi level rises through the gap, the defect's charge goes from +2 to +1, then 0. (+2/+1) lies 0.48 eV above the valence-band top and 3.56 eV below the conduction-band bottom. (+1/0) lies 2.58 eV above the valence-band top and 1.46 eV below the conduction-band bottom. No negative state was found to be stable in the gap (though the crossing (0/−1) lies only 0.02 eV inside the conduction band).", "Counting from the valence-band top, the study from r²SCAN's energies, in the same gap, has (+3/+2) at 0.05 eV; (+2/+1) at 0.75 eV; (+1/0) at 2.64 eV; (0/−2) at 3.94 eV.", "At a charge of +2, with one unpaired electron and 90% of the atoms' spin on one V, it has 1 O at 1.71 Å and 3 S at 2.25 to 2.28 Å, where Zn had 1 O at 1.90 Å and 3 S at 2.35 Å. At a charge of +1, with two unpaired electrons and 94% of the atoms' spin on one V, it has 1 O at 1.78 Å and 3 S at 2.36 Å, where Zn had 1 O at 1.90 Å and 3 S at 2.35 Å. At a charge of 0, with three unpaired electrons and 95% of the atoms' spin on one V, it has 1 O at 1.85 Å and 3 S at 2.47 Å, where Zn had 1 O at 1.90 Å and 3 S at 2.35 Å.", "At a charge of +3, HSE06 leaves a force of 0.9 eV/Å, net of any in the perfect cell, on an atom of a localised state that misses being stable by 0.39 eV, so that state might gain up to some tenths of an eV by relaxing.", "HSE06 often makes so wide a gap too narrow, by a few tenths of an eV or, in the widest, by over 2 eV, so levels may lie further from one edge or both than is given, and one just inside the true gap may be missed."]}, "run_times": {"this_property": ["Our DFT code, r²SCAN single point (8 atoms, 72 k-points): 8 s on 4 vCPUs (Intel Xeon Platinum 8223CL).", "Our DFT code, HSE06 single point (8 atoms, 50 k-points): 16 s on 16 vCPUs (Intel Xeon).", "Our DFT code, r²SCAN single point with band energies (8 atoms, 192 k-points, bands at 4 k-points): 11 s on 4 vCPUs (Intel Xeon).", "Our DFT code, r²SCAN DFPT Γ-point phonons, permittivity and Born charges with their ground state (8 atoms, 72 k-points, further k-points of its own for the field's response): 42 s on 4 vCPUs (AMD EPYC).", "pydefect, finite-size charge corrections, 46 runs: 2 to 3 s each on 4 vCPUs, summing to 1.8 min.", "Its runs, timed or not, include those on the perfect crystal, and the semilocal search for the defect's structures."]}}